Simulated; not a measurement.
{"formula": "Ca6Mg7", "space_group": "R-3m", "property": "optical response and colour of a metal", "method": {"name": "r²SCAN", "program": "dft", "known_error": "In our tests on 21 metals, its reflectance near 633 nm missed the measured one by 4 percentage points in the median, but by 19 to 28 in copper, TiN and AuAl₂, and in an earlier test by 38 in VN."}, "notes": ["The spectrum is that of independent particles, without local fields or spin–orbit coupling. The free electrons' damping isn't calculated, but taken as 0.1 eV. The transitions between bands are smeared by 0.1 eV, and their lifetimes, which would smooth peaks and dips, are left out.", "A reflectance is a flat surface's at normal incidence, and the colour is that of its mirror reflection in daylight. They and ε are means over polarisations. The film is free-standing and has that mean ε, and the sunlight is AM1.5G. The sphere is far smaller than the wavelength, and a value for a range is a mean over photon energy.", "The lowest plasmon is taken as the first energy at which ε₁ rises through zero with an ε₂ under 2, or under 5 if that zero is sharp. The strongest peak of energy loss can lie far higher. Over 8 eV ε₁ often grazes zero, so the plasmon can be many eV wide, and another zero could have counted. Its energy hasn't been tested against measurement."], "values": {"unscreened_plasma_energy_of_free_electrons_eV": 4.26, "least_unscreened_plasma_energy_over_polarisations_eV": 4.18, "polarisation_of_plasmon_and_onset": "none, as they are those of the mean ε", "lowest_plasmon_eV": 9.67, "interband_onset_eV": null, "reflectance_percent": {"450 nm": 67, "550 nm": 80, "633 nm": 85, "650 nm": 85}, "permittivity_at_633_nm": {"ε1": -13, "ε2": 4.2}, "interband_ε2": {"0.5 eV": 100, "0.75 eV": 35, "1 eV": 20, "1.25 eV": 13, "1.5 eV": 8.5, "2 eV": 3.8, "3 eV": 3.3, "5 eV": 3.0}, "plasmonic_quality_−ε1/ε2_at_633_nm": 3.0, "colour_CIELAB": {"L*": 91, "a*": 1, "b*": 10, "C*": 10}, "sunlight_absorbed_by_an_opaque_piece_percent": 18, "daylight_through_a_10_nm_film_percent": 56, "width_of_hyperbolic_range_eV": 0.0, "absorption_of_a_small_sphere_in_water_um2_per_um3": {"400 to 700 nm": 44, "700 to 1350 nm": 2.5}, "mean_interband_ε2_from_800_to_2500_nm": 28}, "structure": {"cell": {"a": 6.329, "c": 34.854}, "sites": [["Ca", "6c", 0, 0, 0.1668], ["Ca", "6c", 0, 0, 0.3476], ["Ca", "6c", 0, 0, 0.4494], ["Mg", "3a", 0, 0, 0], ["Mg", "18h", 0.1661, 0.8339, 0.7405]], "relaxed_in": "r²SCAN", "starting_structure": "a calculated one from the Alexandria database"}, "ground_state": {"method": "r²SCAN", "program": "dft", "energy_above_hull_meV_per_atom": 28, "magnetic_order": "none"}, "notes_on_the_results": {"notes": ["The free electrons' plasma energy is 4.26 eV (4.3 across c and 4.2 along c). With the transitions between bands, the lowest plasmon lies at 9.67 eV, where the mean ε₁ rises through zero and ε₂, with the free electrons' part, is 0.16.", "Up to 8 eV, the mean ε₂ of the transitions between bands has a local peak of 3.0 at 4.9 eV. It is already over 1 at 0.3 eV, the lowest energy that is looked at, so no onset is given. A clear window, in which it stays under 1 just above the plasmon, is looked for only where the plasmon lies under 5 eV.", "At 633 nm, depending on the polarisation, it reflects 86% across c and 82% along c, a contrast of 4 points.", "Between 0.5 and 5 eV, a small sphere of it in water absorbs with its most prominent peak at 3.53 eV, where its cross-section for each volume is 148 μm² per μm³ and ε is −3.0 + 2.2i. The sphere's plasmon needs ε₁ near −3.5 and a small ε₂."]}, "run_times": {"this_property": ["r²SCAN single point with independent-particle optics (13 atoms, 196 k-points, 205 bands, k·p interpolation between the k-points): 2.2 min on 4 vCPUs (AMD EPYC)."]}}